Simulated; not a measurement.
{"material": "amorphous SiO₂/largely crystalline HfO₂ with an oxide layer of 50% Al and 50% Sc", "family": "dipole layers between amorphous silica and largely crystalline hafnia", "design": {"dopant": "Sc", "codopant": "Al", "share": 50}, "added_cations_1e14_per_cm2": {"Al": 3.63, "Sc": 3.63}, "method": "Learned potentials made this structure. NEP89 quenched the two films, and PET-MAD relaxed them, and then, with every mass set to 25 u, melted the middle of the stack at 5000 K, held it at 3200 K for 4.5 ps, cooled it to 1400 K in 9 ps and then to 100 K, and relaxed it. r²SCAN at 500 eV (PAW, Γ point, dipole correction) then relaxed it for up to 12 steps, towards 0.12 eV/Å. Atoms tagged 0 stayed where the potentials put them, and those tagged 2 moved as one body. The undoped stacks' and crystalline oxides' values were calculated beforehand in the DFT code, with the same PAW files. A threshold shift is the vacuum step of a blank, which is the same stack with a layer of HfO₂, less this stack's.", "check_against_measurements": "This method missed its check: for six elements, differences between mean shifts were 0.32 V off, where 0.25 was allowed and predicting no change gives 0.44. That supports a large change's direction, and not its size. The other quantities are unchecked. Measured with Al alone, in other stacks: +40 mV for each 10¹⁴/cm² (Suarez-Segovia et al., IEEE Electron Device Letters), and +0.12 V for 0.56 nm of its oxide (Zheng et al., IEEE Transactions on Electron Devices, 2022). Measured with Sc alone, in other stacks: −0.05 V for a whole film of its oxide, with fixed charge taken out (Adachi et al., ECS Transactions 11(4), 157, 2007).", "limits": "There is no silicon channel, gate metal or fixed charge, and the layer was put at the interface by hand. The potentials have no explicit long-range electrostatics. PET-MAD's energies favour large dipoles more than r²SCAN's do, so it probably exaggerates differences between layers. The slab's free faces can set its gap. The melt's height is fixed by an assumed volume for each oxide, which the added thickness mostly repeats.", "note": "This is one small glass. Its step scatters from glass to glass by 0.6 to 1.2 V, depending on the layer, so only the mean of many is a prediction. A state's shares are as the DFT code divides it among the atoms, and another division would give other shares.", "zero_of_the_shifts": "The blank only adds HfO₂ to HfO₂, which should shift nothing, yet its vacuum step lies 0.26 ± 0.05 V from that of the stack with no layer, for an unknown cause. So the zero of these shifts is unsure by about that much, and those from the blank were mostly more negative than the measured ones. This layer's mean shift is negative from the blank and positive from the stack with no layer, so the calculation doesn't show which way it moves a threshold.", "threshold_shift_of_all_cells_V": {"mean": -0.108, "standard_error": 0.071, "cells": 127, "mean_from_the_stack_with_no_layer": 0.156}, "r2SCAN": {"vacuum_step_hafnia_less_silica_eV": -1.515, "slab_gap_eV": 4.503, "highest_filled_state_shares": {"O": 0.94, "Si": 0.01, "Hf": 0.02, "Al": 0.0, "Sc": 0.02}, "lowest_empty_state_shares": {"O": 0.4, "Si": 0.0, "Hf": 0.58, "Al": 0.0, "Sc": 0.01}, "threshold_shift_V": -0.413, "largest_force_left_eV_per_angstrom": 0.093, "dopants": {"Al": {"effective_coordination_number": 4.3, "oxygen_bond_angstrom": 1.812, "share_of_its_oxygens_on_Si": 0.5, "share_of_its_oxygens_on_Hf": 0.56}, "Sc": {"effective_coordination_number": 4.52, "oxygen_bond_angstrom": 2.037, "share_of_its_oxygens_on_Si": 0.45, "share_of_its_oxygens_on_Hf": 0.7}}, "Si_O_Si_bridges": 40, "oxygens_on_one_Si": 16, "O_O_bonds": 0}, "structure_from_the_learned_potentials": {"cell_angstrom": [10.5, 10.5, 28.0], "elements": "O O O O Si O O Si Si Si O O Si O O O O Si Si O O O O O Si Si O Si O O O O O Si Si Si O Si Si Si Si O O O O O O Si O O O O O O O O O O Si Si Si O O Si O O Si O O O Si O O O O O Hf O O Hf O O O O Hf O O O O O O O Hf O Hf O Hf O O Hf O O Hf Hf Hf Hf O Hf Hf O O Hf O O Hf O O O O O O Hf Hf O Hf O O O O O Hf Hf Hf O O Hf O Hf O O Hf O O O Al Sc O O O O Al O O O Al O O O O O Al Sc Sc Sc", "tags": "10110100000110001001000101100101011111111000110110010101111011101001000121111222212212211111221112221112111221121212212121112112121222221221122211111111111111111111", "positions_angstrom": [[2.878, 7.702, 8.888], [8.428, 9.501, 7.259], [1.288, 2.375, 9.398], [4.55, 8.024, 15.727], [6.46, 1.243, 5.782], [7.15, 6.23, 11.276], [7.334, 5.438, 5.499], [0.918, 10.482, 6.296], [5.293, 10.36, 8.027], [8.407, 6.592, 5.958], [3.147, 2.494, 5.865], [5.023, 7.01, 13.516], [7.427, 7.825, 11.068], [2.041, 4.934, 5.836], [6.105, 4.55, 7.749], [6.341, 0.931, 7.375], [5.338, 0.164, 9.608], [0.314, 2.493, 8.109], [7.405, 8.448, 7.954], [0.43, 9.236, 12.394], [0.814, 1.424, 7.019], [8.409, 8.034, 5.127], [5.873, 8.886, 7.566], [4.495, 5.483, 9.689], [0.693, 5.272, 6.703], [7.143, 0.276, 15.524], [5.15, 1.458, 11.855], [3.574, 0.929, 5.91], [9.287, 2.164, 8.502], [5.276, 2.847, 9.645], [3.861, 0.274, 7.386], [10.081, 8.012, 14.864], [2.281, 0.068, 5.398], [10.142, 9.008, 10.956], [4.876, 8.25, 12.426], [1.766, 5.225, 12.185], [5.95, 4.534, 12.995], [1.314, 7.904, 8.419], [9.035, 1.396, 10.02], [7.248, 5.386, 12.664], [0.739, 8.849, 13.97], [7.872, 6.982, 7.45], [10.147, 10.115, 5.348], [5.003, 0.852, 5.112], [6.389, 8.671, 11.982], [0.448, 8.208, 9.779], [0.218, 3.897, 7.368], [5.828, 1.512, 10.416], [1.199, 10.267, 14.747], [9.927, 5.966, 5.932], [1.153, 6.205, 7.931], [8.611, 4.51, 12.852], [7.592, 0.254, 5.122], [0.515, 5.881, 13.01], [3.555, 4.084, 7.876], [8.944, 8.083, 11.536], [4.196, 7.713, 11.081], [7.471, 1.554, 10.419], [1.133, 2.335, 11.034], [6.264, 4.364, 6.117], [3.449, 6.689, 10.079], [9.537, 10.332, 10.187], [2.17, 6.122, 10.89], [4.898, 4.13, 8.79], [9.98, 2.069, 11.203], [6.743, 2.852, 5.668], [3.355, 4.049, 6.25], [1.304, 3.815, 11.585], [0.94, 9.397, 7.5], [4.732, 4.597, 5.562], [8.635, 9.6, 5.649], [7.382, 8.347, 9.551], [4.587, 9.639, 21.072], [8.508, 8.024, 19.026], [3.318, 4.158, 19.092], [8.544, 4.636, 18.967], [9.849, 4.145, 17.406], [7.356, 0.892, 22.832], [2.058, 9.637, 20.866], [0.816, 2.639, 22.454], [7.355, 7.895, 22.844], [6.034, 4.534, 18.945], [7.355, 4.388, 22.838], [4.912, 4.393, 22.881], [4.57, 4.586, 17.497], [4.912, 7.887, 22.883], [4.591, 2.641, 21.067], [0.669, 2.588, 16.87], [8.475, 0.712, 19.331], [0.458, 2.526, 14.012], [0.784, 4.283, 18.86], [2.094, 8.01, 14.166], [6.06, 2.64, 22.461], [9.834, 9.638, 21.075], [4.397, 7.888, 17.734], [4.57, 4.222, 15.332], [7.026, 2.701, 18.766], [4.913, 0.892, 22.883], [7.306, 6.148, 20.883], [6.059, 9.639, 22.464], [8.661, 2.465, 17.554], [5.936, 7.819, 19.158], [9.729, 7.951, 17.274], [0.81, 6.14, 22.457], [1.933, 2.566, 18.651], [1.637, 9.739, 18.732], [0.143, 6.115, 17.149], [3.472, 7.889, 21.352], [6.055, 6.14, 22.464], [0.647, 7.921, 18.8], [5.688, 6.253, 17.137], [8.719, 7.891, 21.366], [10.44, 9.863, 17.337], [7.305, 9.641, 20.879], [7.159, 6.291, 18.647], [4.589, 6.141, 21.064], [10.168, 4.393, 22.885], [2.188, 1.298, 11.69], [2.109, 7.893, 22.83], [5.971, 0.998, 19.127], [9.835, 6.143, 21.071], [1.679, 6.166, 18.744], [7.012, 9.709, 18.836], [3.145, 0.89, 19.196], [3.475, 4.391, 21.349], [3.165, 2.216, 16.748], [2.906, 9.654, 17.13], [2.062, 2.642, 20.866], [3.077, 7.95, 19.265], [2.109, 4.386, 22.823], [1.582, 1.666, 15.245], [3.477, 0.89, 21.349], [8.723, 4.392, 21.364], [10.168, 0.891, 22.884], [9.838, 2.643, 21.071], [0.814, 9.637, 22.456], [8.036, 6.955, 16.729], [8.726, 0.891, 21.361], [2.108, 0.887, 22.82], [9.365, 4.387, 15.406], [9.581, 6.024, 14.287], [2.059, 6.146, 20.87], [10.166, 7.888, 22.888], [7.311, 2.645, 20.877], [9.504, 0.839, 17.892], [9.067, 2.831, 13.927], [8.04, 1.363, 14.72], [7.913, 10.475, 17.012], [3.116, 6.136, 17.391], [3.429, 1.602, 14.246], [3.675, 0.898, 12.558], [5.489, 9.583, 17.551], [2.999, 4.982, 13.158], [4.096, 9.612, 13.012], [4.545, 5.225, 13.781], [7.642, 6.495, 13.871], [5.549, 2.755, 17.261], [0.594, 1.05, 18.93], [5.581, 0.896, 15.621], [7.027, 9.299, 14.895], [4.606, 2.416, 15.486], [3.298, 9.264, 14.992], [4.552, 0.803, 17.715], [6.47, 7.518, 15.273]]}, "structure_after_r2SCAN": {"cell_angstrom": [10.5, 10.5, 28.0], "elements": "O O O O Si O O Si Si Si O O Si O O O O Si Si O O O O O Si Si O Si O O O O O Si Si Si O Si Si Si Si O O O O O O Si O O O O O O O O O O Si Si Si O O Si O O Si O O O Si O O O O O Hf O O Hf O O O O Hf O O O O O O O Hf O Hf O Hf O O Hf O O Hf Hf Hf Hf O Hf Hf O O Hf O O Hf O O O O O O Hf Hf O Hf O O O O O Hf Hf Hf O O Hf O Hf O O Hf O O O Al Sc O O O O Al O O O Al O O O O O Al Sc Sc Sc", "tags": "10110100000110001001000101100101011111111000110110010101111011101001000121111222212212211111221112221112111221121212212121112112121222221221122211111111111111111111", "positions_angstrom": [[2.922, 7.741, 8.705], [8.428, 9.501, 7.259], [1.296, 2.344, 9.364], [4.786, 8.398, 15.331], [6.46, 1.243, 5.782], [7.236, 6.378, 11.001], [7.334, 5.438, 5.499], [0.918, 10.482, 6.296], [5.293, 10.36, 8.027], [8.407, 6.592, 5.958], [3.147, 2.494, 5.865], [5.001, 7.092, 13.204], [7.532, 7.97, 11.008], [2.041, 4.934, 5.836], [6.105, 4.55, 7.749], [6.341, 0.931, 7.375], [5.358, 0.188, 9.607], [0.314, 2.493, 8.109], [7.405, 8.448, 7.954], [0.634, 9.351, 12.168], [0.814, 1.424, 7.019], [8.409, 8.034, 5.127], [5.873, 8.886, 7.566], [4.522, 5.504, 9.65], [0.693, 5.272, 6.703], [7.411, 0.504, 15.1], [5.307, 1.565, 11.828], [3.574, 0.929, 5.91], [9.287, 2.164, 8.502], [5.309, 2.845, 9.605], [3.861, 0.274, 7.386], [10.179, 8.268, 14.592], [2.281, 0.068, 5.398], [10.234, 9.06, 10.842], [4.928, 8.369, 12.168], [1.835, 5.348, 12.009], [6.036, 4.617, 12.599], [1.33, 7.904, 8.345], [9.09, 1.425, 10.0], [7.346, 5.467, 12.34], [0.885, 9.052, 13.754], [7.872, 6.982, 7.45], [10.147, 10.115, 5.348], [5.003, 0.852, 5.112], [6.485, 8.789, 11.925], [0.456, 8.179, 9.693], [0.218, 3.897, 7.368], [5.91, 1.538, 10.365], [1.314, 10.517, 14.417], [9.927, 5.966, 5.932], [1.153, 6.205, 7.931], [8.749, 4.674, 12.469], [7.592, 0.254, 5.122], [0.648, 6.055, 12.866], [3.555, 4.084, 7.876], [9.042, 8.195, 11.538], [4.398, 7.891, 10.737], [7.538, 1.562, 10.394], [1.175, 2.472, 10.981], [6.264, 4.364, 6.117], [3.545, 6.793, 9.914], [9.649, 10.399, 10.112], [2.294, 6.351, 10.826], [4.898, 4.13, 8.79], [10.013, 2.142, 11.219], [6.743, 2.852, 5.668], [3.355, 4.049, 6.25], [1.25, 4.037, 11.277], [0.94, 9.397, 7.5], [4.732, 4.597, 5.562], [8.635, 9.6, 5.649], [7.508, 8.554, 9.528], [4.813, 9.952, 20.63], [8.722, 8.313, 18.578], [3.529, 4.488, 18.666], [8.758, 4.914, 18.564], [10.051, 4.422, 16.995], [7.582, 1.206, 22.39], [2.284, 9.95, 20.424], [1.042, 2.952, 22.012], [7.581, 8.208, 22.401], [6.249, 4.827, 18.5], [7.581, 4.701, 22.396], [5.138, 4.706, 22.438], [4.782, 4.865, 17.07], [5.138, 8.2, 22.441], [4.817, 2.954, 20.625], [0.853, 2.862, 16.5], [8.696, 1.02, 18.897], [0.734, 2.792, 13.658], [1.0, 4.582, 18.443], [2.212, 8.212, 14.056], [6.287, 2.953, 22.018], [10.06, 9.952, 20.633], [4.632, 8.168, 17.324], [4.777, 4.411, 14.96], [7.242, 2.983, 18.338], [5.14, 1.205, 22.441], [7.533, 6.461, 20.44], [6.285, 9.952, 22.022], [8.859, 2.748, 17.128], [6.165, 8.085, 18.716], [9.951, 8.227, 16.846], [1.036, 6.453, 22.014], [2.145, 2.865, 18.247], [1.837, 10.033, 18.325], [0.369, 6.374, 16.701], [3.698, 8.202, 20.909], [6.281, 6.453, 22.022], [0.879, 8.192, 18.344], [5.903, 6.538, 16.684], [8.946, 8.204, 20.923], [10.657, 10.154, 16.942], [7.531, 9.954, 20.436], [7.385, 6.562, 18.203], [4.816, 6.455, 20.622], [10.394, 4.706, 22.443], [2.286, 1.501, 11.608], [2.335, 8.206, 22.388], [6.199, 1.286, 18.732], [10.062, 6.456, 20.628], [1.907, 6.439, 18.291], [7.246, 10.003, 18.404], [3.358, 1.194, 18.797], [3.702, 4.704, 20.906], [3.365, 2.52, 16.403], [3.111, 10.001, 16.744], [2.288, 2.955, 20.424], [3.297, 8.26, 18.827], [2.335, 4.7, 22.381], [1.756, 1.895, 14.938], [3.703, 1.203, 20.907], [8.949, 4.705, 20.921], [10.395, 1.204, 22.441], [10.064, 2.956, 20.629], [1.04, 9.95, 22.014], [8.296, 7.127, 16.289], [8.952, 1.204, 20.918], [2.335, 1.201, 22.378], [9.526, 4.556, 15.019], [9.64, 6.246, 14.041], [2.285, 6.459, 20.428], [10.392, 8.201, 22.445], [7.537, 2.958, 20.435], [9.724, 1.138, 17.464], [9.33, 2.968, 13.388], [8.355, 1.522, 14.258], [8.155, 10.754, 16.605], [3.346, 6.431, 16.944], [3.62, 1.655, 14.045], [3.783, 1.006, 12.36], [5.702, 9.885, 17.166], [3.072, 4.921, 12.915], [4.121, 9.723, 12.692], [4.647, 5.326, 13.401], [7.679, 6.567, 13.567], [5.759, 3.014, 16.864], [0.806, 1.348, 18.526], [5.893, 1.18, 15.211], [7.296, 9.502, 14.545], [4.836, 2.622, 15.133], [3.425, 9.568, 14.699], [4.769, 1.089, 17.35], [6.632, 7.741, 14.891]]}, "run_times": ["melt and quench of 2 cells with the learned potential PET-MAD, 64 runs (164 atoms): 2,060 to 5,225 s each on 4 vCPUs (AMD EPYC, Intel Xeon).", "r²SCAN relaxation, 128 runs (164 atoms): 98 to 963 s each on 16 vCPUs (AMD EPYC, Intel Xeon).", "HSE06 single point, 4 runs (164 atoms): 377 to 1,376 s each on 16 vCPUs (AMD EPYC, Intel Xeon)."]}